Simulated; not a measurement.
{"formula": "BaMg5Bi4", "space_group": "P-3m1", "property": "point defect", "of": {"defect": "Ba vacancy"}, "method": {"name": "r²SCAN+rVV10 supercell at one k-point, searched from several starting structures in PBEsol, corrected for its size, and set against HSE06's band edges", "program": "VASP 6.6.1, with our DFT code for the band edges and the permittivity, and pydefect 0.10.1 for the correction"}, "notes": ["Charges from +2 to −2 were calculated, in a supercell of 60 atoms whose images lie 9.5 Å apart. There, at one mean-value k-point, away from Γ, VASP relaxed ten defect structures with PBEsol, and then, with r²SCAN+rVV10, the best at each charge that the defect held. A relaxation stops, often at its first step in the second functional, once it is predicted to gain under 4 meV more in the first or 8 meV in the second, and that gain is counted. One that runs out of steps may have up to 50 meV left. The size correction (after Kumagai and Oba) uses a static permittivity of 23 to 24 by axis.", "At a charge of 0 or above, the vacancy's holes can bond the anions around it in many ways. So further starting structures brought those anions together, or moved one towards the empty site. The most promising new structures, if any, were also relaxed in r²SCAN+rVV10, and count where it finds them clearly lower. A still lower one isn't ruled out.", "The remaining notes are on the crystal's structure and ground state.", "Without spin–orbit coupling, the gap in r²SCAN+rVV10 of a compound of Pb, Bi or Po can be far wider than the real one, as it is in PbTe and Bi₂Te₃.", "With spin–orbit coupling a gap in r²SCAN+rVV10 is usually too narrow, so it needn't be nearer the real one than the gap without."], "caution": "Some of these results are doubtful; see the notes after them.", "values": {"host_band_gap_eV": 0.59, "stable_charges": [0, -1, -2], "transition_levels": [{"charges": "0/-1", "above_valence_band_eV": 0.01, "below_conduction_band_eV": 0.58, "kind": "shallow acceptor"}, {"charges": "-1/-2", "above_valence_band_eV": 0.03, "below_conduction_band_eV": 0.56, "kind": "shallow acceptor"}], "formation_energy_with_fermi_level_at_valence_band_top_eV": {"0": 1.22, "-1": 1.22, "-2": 1.25}, "formation_energy_with_fermi_level_in_mid_gap_eV": 0.66, "growth_for_these_energies": {"favours_the_defect": "most", "chemical_potentials_from_elements_at_0_K_eV": {"Ba": -2.93}, "in_equilibrium_with": ["the phases into which the crystal would decompose, in its place", "elemental Bi", "solid Mg₃Bi₂ from the Materials Project", "solid BaMg₂Bi₂ from the Materials Project"]}, "opposite_growth": {"chemical_potentials_from_elements_at_0_K_eV": {"Ba": -2.41}, "in_equilibrium_with": ["the phases into which the crystal would decompose, in its place", "elemental Mg", "solid Mg₃Bi₂ from the Materials Project", "solid BaMg₂Bi₂ from the Materials Project"], "adds_to_formation_energy_eV": 0.52}}, "structure": {"cell": {"a": 4.756, "c": 15.643}, "sites": [["Ba", "1a", 0, 0, 0], ["Mg", "1b", 0, 0, 0.5], ["Mg", "2d", "1/3", "2/3", 0.2048], ["Mg", "2d", "1/3", "2/3", 0.67], ["Bi", "2d", "1/3", "2/3", 0.3962], ["Bi", "2d", "1/3", "2/3", 0.8581]], "relaxed_in": "r²SCAN+rVV10", "starting_structure": "a calculated one, made by putting other elements into a structure from the Materials Project or the Crystallography Open Database and relaxing it with the learned potential PET-OMat"}, "ground_state": {"method": "r²SCAN+rVV10", "program": "our DFT code", "energy_above_hull_meV_per_atom": 7, "magnetic_order": "none"}, "notes_on_the_results": {"notes": ["Aligned by the mean electrostatic potential, HSE06's valence-band top lies 0.15 eV below r²SCAN+rVV10's, and its conduction-band bottom 0.02 eV below r²SCAN+rVV10's, whose gap is 0.46 eV with the supercell's settings. Spin–orbit coupling is left out, and may narrow that gap by up to about 1 eV. Unless it is said below, a deep level stays put while those edges move, so its depth changes by that edge's shift.", "The level (0/−1) is shallow: no deeper state of its hole was found by a search that began in PBEsol, and a hydrogen-like model with a calculated band mass of 0.3 free-electron masses binds it by under 0.01 eV. The level (−1/−2) is shallow: no deeper state of its hole was found by a search that began in PBEsol, and a hydrogen-like model with a calculated band mass of 0.3 free-electron masses binds it by roughly 0.029 eV.", "At a charge of −2, its 6 nearest Bi (at first 3.53 Å away) move about 0.1 Å inwards, and its 6 nearest Mg (at first 4.22 Å away) move about 0.05 Å inwards.", "These energies put the crystal 7 meV per atom above its competing phases of other formulas, which is within the functional's error, so it is taken as level with them, which narrows the chemical potentials' range or fixes them.", "With the Fermi level at the valence-band top, the formation energy is 2.75 eV at a charge of +2 and 2.67 eV at +1. By these runs those charges are never stable, and in a larger cell the defect may not keep them."], "on_the_method": {"known_error": "This sort of defect wasn't checked systematically, but donors' levels deeper than 0.1 eV were 0.4 eV from measured ones on average, and anion vacancies' 0.6 eV; formation energies were 0.5 eV off for Schottky and Frenkel pairs, nearly all in halides, and a like calculation of neutral oxygen vacancies was 0.8 eV off."}}, "run_times": {"this_property": ["Our DFT code, r²SCAN single point, 2 runs (10 atoms): 6 s (36 k-points) and 8 s (144 k-points) on 4 vCPUs (AMD EPYC).", "Our DFT code, r²SCAN single point with band energies (10 atoms, 98 k-points, bands at 76 k-points): 11 s on 16 vCPUs (AMD EPYC).", "Our DFT code, r²SCAN single point with band energies, 3 runs (10 atoms, 98 k-points): from 8 s (bands at 5 k-points) to 12 s (bands at 26 k-points) on 4 vCPUs (AMD EPYC), summing to 31 s.", "Our DFT code, HSE06 single point with band energies (10 atoms, 72 k-points, bands at 1 k-point): 69 s on 16 vCPUs (AMD EPYC).", "Our DFT code, r²SCAN single point with band energies (10 atoms, 72 k-points, bands at 4 k-points): 5 s on 4 vCPUs (AMD EPYC).", "Our DFT code, r²SCAN DFPT Γ-point phonons, permittivity and Born charges with their ground state (10 atoms, 144 k-points, 1,125-point k-mesh for the density and further k-points of its own for the field's response): 2.6 min on 16 vCPUs (AMD EPYC).", "pydefect, finite-size charge corrections, 9 runs: 2 to 3 s each on 4 vCPUs, summing to 19 s.", "Its runs, timed or not, include those on the perfect crystal, and any on an element, but not those behind its hull of competing phases."]}}